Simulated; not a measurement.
{"formula": "KTl2UI6", "space_group": "R3", "property": "magnetic ordering temperature, exchange couplings and magnons", "method": {"name": "r²SCAN+U (U = 1 eV on uranium) fit to collinear orders' energies, with a classical Monte Carlo", "program": "The DFT code and UppASD 6.0.2", "known_error": "Our tests had too few crystals with such spins to give its error."}, "notes": ["These values belong to the calculated collinear order, which may well not be the real one, and another order would have others.", "The couplings are from the energies of collinear orders, with the relaxed crystal held. 10 runs were made, in cells of up to 40 atoms. The k-meshes have 6 to 16 points.", "The Curie–Weiss temperature is much rougher than an ordering temperature, and can have the wrong sign where couplings compete.", "With the same couplings, quantum spins S would have mean-field and Curie–Weiss temperatures (S + 1)/S times as large as these classical ones.", "With a U the couplings and magnons may still be too strong. Classical spins order too low, which can hide that in the temperature.", "The remaining notes are on the crystal's structure and ground state.", "The ground state's moments on uranium are the spins alone, without the orbital moments that spin–orbit coupling brings. The real moments on uranium, and their order, may be quite different, or they may vanish.", "In our tests on UO₂, CeO₂ and CeF₃, the gap in r²SCAN+U was about 1 to 3 eV too narrow (against the measured gaps in Chen and Kaltsoyannis, J. Phys. Chem. C 126, 11426, 2022; Lukens et al., Chemical Science, 2023; and Itoh et al., Journal of Luminescence, 2009).", "With spin–orbit coupling a gap in r²SCAN+U is usually too narrow, so it needn't be nearer the real one than the gap without.", "r²SCAN+U can choose the wrong magnetic order, or give one to a crystal that really has none."], "caution": "Some of these results are doubtful; see the notes after them.", "structure": {"cell": {"a": 8.7, "c": 22.428}, "sites": [["K", "3a", 0, 0, 0], ["Tl", "3a", 0, 0, 0.198], ["Tl", "3a", 0, 0, 0.7086], ["U", "3a", 0, 0, 0.5084], ["I", "9b", 0.0074, 0.7184, 0.5963], ["I", "9b", 0.0524, 0.3426, 0.0992]], "relaxed_in": "r²SCAN+U (U = 1 eV on uranium)", "starting_structure": "a calculated one from the Alexandria database"}, "values": {"curie_temperature_K": null}, "ground_state": {"method": "r²SCAN+U", "program": "dft", "energy_above_hull_meV_per_atom": 28, "magnetic_order": "ferromagnetic", "kind_of_order_is_decided_in_this_method": false}, "notes_on_the_results": {"notes": ["Because of the f moments of U, none of the figures below is given as a value.", "They are fitted to E = −Σ J e·e over pairs of unit vectors, so a positive J favours parallel spins. There are 2 couplings, out to 9.0 Å, which take in those of longer bonds. The fit misses the energies by 0.00 meV per spin, where those energies span 0.08 meV per spin. The spins are U 3.0 μB, by the orders' net moments. Spin–orbit coupling is left out, and the functional describes the f moments of U badly, so what follows may be far from the truth.", "The chief couplings in meV, each with the first atom's number of such neighbours: U–U +0.01 (6 at 8.70 Å), +0.01 (6 at 9.01 Å).", "All of one atom's couplings add up to: U +0.12 meV.", "In the model this order is stable against every small turn, so no spiral, canting or other order lies lower.", "In a classical Monte Carlo (UppASD) it orders at 0.37 K, against 0.47 K in mean field. The order's stiffness depends on distant couplings, which stand in for all longer ones, so the Monte Carlo's figure is rough. The Curie–Weiss temperature is +0.47 K for these classical spins.", "Magnons, by UppASD's linear spin-wave theory without anisotropy: their band is 0.11 meV wide, and the stiffness D of ħω = Dq² is 1.1 meV Å², the geometric mean of three principal values that run from 0.97 to 1.2. That is an exchange stiffness A of 0.00 pJ/m. But the long waves depend too much on distant couplings for that to be given as a value.", "The remaining notes are on the crystal's structure and ground state.", "The magnetic order is undecided, since the lowest states are too close to rank with confidence. The spins lie 8.7 Å or more apart and hardly couple, so they would be paramagnetic at all but the lowest temperatures.", "The gap depends on the order: in r²SCAN+U and on the same k-points, another state, with opposed spins and no net moment, has a gap that is 0.07 eV wider."]}, "run_times": {"this_property": ["r²SCAN+U single point, 10 runs (spin-polarised): from 63 s (20 atoms, 16 k-points) to 9.8 min (40 atoms, 6 k-points) on 16 vCPUs (Intel Xeon), summing to 37 min.", "UppASD, classical Heisenberg Monte Carlo temperature scan with the model's ground state and spin waves (1 spin and 6 couplings per cell, supercells of some thousands of spins): 21 s on 16 vCPUs (AMD EPYC).", "Together these used 10 vCPU-hours."]}}